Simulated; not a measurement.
{"material": "AlN with B on 4.17% of the cation sites, as a (0001) film at 0% biaxial strain", "series": ["AlN with n B on cation sites, in a cell of 48 formula units, as a film at 0% strain: the number n changes", "AlN with 2 B on cation sites, in a cell of 48 formula units, as a film: the strain changes"], "method": "Plane-wave PAW DFT in our DFT code, with static nuclei, in a neutral periodic cell of 48 formula units, Al46B2N48. Structures were searched with the learned potential PET-MAD, which also proposed the steps, and relaxed on r²SCAN+rVV10's forces at the k-point (¼, ¼, ¼). Values in r²SCAN, PBEsol and LDA are each relaxed again in that functional, on its own lattice, and HSE06's are single points on the r²SCAN+rVV10 structures. Energies, gaps and charges are taken on four k-points that include Γ, after a search for lower electronic states, which also tries spin in the main method, and in the others if the gap is narrow. A gap is between the last filled and the first empty level there, a defect's included. The smooth cutoff is centred at 570 eV, or 510 eV in HSE06. The film is a bulk cell with no surfaces, whose plane is held at this strain from the same composition's stress-free wurtzite phase (positive is tensile). Its height is free. The cations are in one fixed quasi-random arrangement. Coordinations are Hoppe's effective ones, with their weighted bond lengths. The layered structure is the wurtzite's own cell, relaxed with each column's mean buckling held at zero, so it needn't be a minimum. Two cells' levels are lined up by the mean electrostatic potential at their N atoms. There is no vibrational, surface or interface energy.", "known_errors": ["The checks against measurements give mean differences, for r²SCAN+rVV10 unless another method is named. Our marks were set beforehand. A value's is in brackets, and changes between compositions or stresses have to be within 50% of their size, with 80% going the right way.", "The lattice constant a, against AlScN and GaScN films: 0.8% off on 13 values (mark 1%); the changes are 31% off; 9 of 9 go the right way. This met our marks.", "The ratio c/a, against AlScN, AlBN, GaScN and ZnMgO films: 0.9% off on 20 values (mark 1.5%); the changes are 33% off; 12 of 12 go the right way. This met our marks.", "The HSE06 gap, against AlScN, AlBN, AlYN and ZnMgO films: 12% off on 13 values (mark 10%); the changes are 39% off; 7 of 8 go the right way. This missed our marks.", "The dopant's share past which rock salt is lower than wurtzite, against where it first appears in films: 33% off on 4 values (mark 25%). This missed our marks. It's 49% against 35 to 40% in AlScN, 37% against 58% in ZnMgO, and 19% against 30% in AlCrN.", "Other dopants weren't checked, nor the effects of vacancies or strain.", "VASP's r²SCAN+rVV10 differs by 1% on 7 energies (of 339 meV per formula unit on average).", "In undoped crystals, on 33 energies (of 350 meV per formula unit on average), the differences from the RPA are 3% for r²SCAN+rVV10, 5% for r²SCAN, 9% for PBEsol, 6% for LDA and 4% for HSE06.", "A doped cell's stress-free phases are searched twice, the second time harder. So a lower form may remain.", "Another quasi-random arrangement of the dopants changed 36 energies between phases by 5% on average, and 27 meV per formula unit at most."], "energy_over_the_wurtzite_phase_meV_per_formula_unit": {"layered hexagonal (held flat)": {"r²SCAN+rVV10": 426.3, "r²SCAN": 428.8, "PBEsol": 393.8, "LDA": 403.9, "HSE06": 422.1, "methods_agree_on_the_sign": "yes"}}, "lowest_of_these": {"r²SCAN+rVV10": "wurtzite", "r²SCAN": "wurtzite", "PBEsol": "wurtzite", "LDA": "wurtzite", "HSE06": "wurtzite"}, "changes": {"from": "AlN with B on 4.17% of the cation sites, stress-free", "the layered hexagonal (held flat) phase's energy over the wurtzite phase's, in meV per formula unit": {"r²SCAN+rVV10": 170.6, "r²SCAN": 164.4, "PBEsol": 169.3, "LDA": 180.2, "HSE06": 167.0, "methods_agree_on_the_sign": "yes"}, "the wurtzite phase's gap, in eV": {"r²SCAN+rVV10": 0.0, "r²SCAN": 0.0, "PBEsol": 0.0, "LDA": 0.0, "HSE06": 0.0, "methods_agree_on_the_sign": "too close to tell"}, "the wurtzite phase's last filled and first empty levels, in eV": {"HSE06": [0.0, 0.0]}}, "phases": {"wurtzite": {"search": "PET-MAD relaxed 17 starts, of which 17 kept this phase, and r²SCAN+rVV10 refined 1.", "r²SCAN+rVV10": {"a_A": 3.082, "c_A": 4.94, "c_over_a": 1.603, "mean_u": 0.3814, "least_and_most_buckling_of_a_column_A": [0.56, 0.71], "volume_per_cation_site_A3": 20.32, "by_element": {"Al": {"coordination": 4.0, "bond_A": 1.886, "bader_charge_e": 2.5}, "B": {"coordination": 4.0, "bond_A": 1.666, "bader_charge_e": 2.19}, "N": {"coordination": 3.9, "bond_A": 1.87, "bader_charge_e": -2.49}}, "mean_stress_in_the_plane_GPa": -0.1}, "r²SCAN": {"a_A": 3.086, "c_A": 4.946}, "PBEsol": {"a_A": 3.091, "c_A": 4.949}, "LDA": {"a_A": 3.067, "c_A": 4.911}, "gap_eV": {"r²SCAN+rVV10": 4.92, "r²SCAN": 4.93, "PBEsol": 4.14, "LDA": 4.44, "HSE06": 5.66}}, "layered hexagonal (held flat)": {"r²SCAN+rVV10": {"a_A": 3.082, "c_A": 4.484, "c_over_a": 1.455, "mean_u": 0.5, "least_and_most_buckling_of_a_column_A": [0.0, 0.0], "volume_per_cation_site_A3": 18.45, "by_element": {"Al": {"coordination": 3.5, "bond_A": 1.818, "bader_charge_e": 2.53}, "B": {"coordination": 3.0, "bond_A": 1.496, "bader_charge_e": 2.31}, "N": {"coordination": 3.3, "bond_A": 1.785, "bader_charge_e": -2.52}}, "mean_stress_in_the_plane_GPa": -30.6}, "r²SCAN": {"a_A": 3.086, "c_A": 4.505}, "PBEsol": {"a_A": 3.091, "c_A": 4.484}, "LDA": {"a_A": 3.067, "c_A": 4.429}, "gap_eV": {"r²SCAN+rVV10": 4.12, "r²SCAN": 4.13, "PBEsol": 3.41, "LDA": 3.64, "HSE06": 4.82}, "last_filled_and_first_empty_levels'_shifts_from_the_wurtzite_phase_eV": {"HSE06": [1.32, 0.47]}}}, "r²SCAN+rVV10_structure_of_the_wurtzite_phase": {"cell_A": [[9.247, 0.0, 0.0], [0.0, 10.678, 0.0], [0.0, 0.0, 9.879]], "fractional_positions": {"Al": "0.0004 0.9985 0.0000; 0.1680 0.2482 0.0001; 0.9982 0.1661 0.2497; 0.1674 0.4147 0.2504; 0.0033 0.0008 0.5000; 0.1681 0.2439 0.5003; 0.9993 0.1665 0.7509; 0.1667 0.4157 0.7502; 0.0004 0.5003 0.0004; 0.1672 0.7517 0.9998; 0.9969 0.6664 0.2503; 0.1709 0.9183 0.2544; 0.0022 0.5005 0.5003; 0.1712 0.7536 0.5004; 0.9994 0.6676 0.7499; 0.1685 0.9179 0.7438; 0.3342 0.9990 0.9982; 0.4994 0.2498 0.9999; 0.3352 0.1614 0.2538; 0.5007 0.4209 0.2506; 0.4986 0.2452 0.5004; 0.3338 0.1644 0.7444; 0.5013 0.4171 0.7498; 0.3335 0.5000 0.0000; 0.5038 0.7495 0.0036; 0.3375 0.6655 0.2500; 0.5002 0.9152 0.2543; 0.3332 0.4988 0.5010; 0.4974 0.7528 0.4943; 0.3347 0.6670 0.7503; 0.4985 0.9162 0.7432; 0.6654 0.9992 0.9995; 0.8326 0.2514 0.0004; 0.6665 0.1676 0.2503; 0.8318 0.4228 0.2508; 0.6625 0.0014 0.5005; 0.8333 0.2514 0.5002; 0.6669 0.1668 0.7506; 0.8320 0.4185 0.7497; 0.6662 0.5048 0.0046; 0.8291 0.7477 0.0043; 0.8288 0.9128 0.2505; 0.6648 0.5024 0.4939; 0.8316 0.7493 0.4943; 0.6662 0.6670 0.7482; 0.8329 0.9153 0.7496", "B": "0.3339 0.0000 0.5034; 0.6657 0.6679 0.2543", "N": "0.9991 0.9962 0.1928; 0.1687 0.2466 0.1924; 0.9987 0.1666 0.4403; 0.1682 0.4126 0.4417; 0.9990 0.0000 0.6907; 0.1662 0.2489 0.6909; 0.9992 0.1663 0.9425; 0.1668 0.4157 0.9415; 0.0015 0.5000 0.1913; 0.1673 0.7515 0.1923; 0.0030 0.6691 0.4409; 0.1851 0.9262 0.4481; 0.0005 0.5004 0.6916; 0.1674 0.7497 0.6911; 0.9989 0.6680 0.9428; 0.1679 0.9178 0.9363; 0.3361 0.9970 0.1874; 0.4994 0.2519 0.1923; 0.3339 0.1469 0.4478; 0.4981 0.4135 0.4409; 0.3339 0.9997 0.6703; 0.5005 0.2502 0.6910; 0.3341 0.1648 0.9369; 0.5019 0.4175 0.9425; 0.3326 0.4998 0.1905; 0.5181 0.7427 0.1990; 0.3330 0.6651 0.4401; 0.4820 0.9261 0.4473; 0.3334 0.4998 0.6922; 0.5008 0.7490 0.6857; 0.3350 0.6678 0.9429; 0.4993 0.9152 0.9369; 0.6650 0.0001 0.1918; 0.8317 0.2540 0.1915; 0.6673 0.1672 0.4408; 0.8338 0.4189 0.4411; 0.6669 0.0002 0.6910; 0.8332 0.2511 0.6918; 0.6666 0.1664 0.9417; 0.8314 0.4188 0.9423; 0.6657 0.5197 0.1989; 0.8148 0.7403 0.1983; 0.6642 0.6694 0.4208; 0.8325 0.9175 0.4410; 0.6661 0.5017 0.6862; 0.8321 0.7492 0.6865; 0.6661 0.6671 0.9374; 0.8329 0.9146 0.9425"}}, "run_times": ["one phase's search with PET-MAD, and its r²SCAN+rVV10 relaxations in our DFT code (96 atoms): 122 s on 4 vCPUs (AMD EPYC).", "one phase's search with PET-MAD, and its r²SCAN+rVV10 relaxations in our DFT code (96 atoms): 98 s on 8 vCPUs (AMD EPYC).", "one phase's r²SCAN+rVV10 relaxations in our DFT code as a clamped film, with starts and steps from PET-MAD (96 atoms): 122 s on 4 vCPUs (AMD EPYC).", "one route's r²SCAN+rVV10 relaxations and elastic bands in our DFT code, with starts and steps from PET-MAD (96 atoms): 455 s on 8 vCPUs (AMD EPYC).", "r²SCAN+rVV10 single points in our DFT code, with a search for lower electronic states and Bader charges (96 atoms): 148 s on 16 vCPUs (AMD EPYC).", "the phases, bands and saddle relaxed again in r²SCAN, in our DFT code, with steps from PET-MAD (96 atoms): 467 s on 8 vCPUs (AMD EPYC).", "r²SCAN single points in our DFT code, with a search for lower electronic states (96 atoms): 36 s on 16 vCPUs (AMD EPYC).", "the phases, bands and saddle relaxed again in PBEsol, in our DFT code, with steps from PET-MAD (96 atoms): 281 s on 8 vCPUs (AMD EPYC).", "PBEsol single points in our DFT code, with a search for lower electronic states (96 atoms): 28 s on 16 vCPUs (AMD EPYC).", "the phases, bands and saddle relaxed again in LDA, in our DFT code, with steps from PET-MAD (96 atoms): 326 s on 8 vCPUs (AMD EPYC).", "LDA single points in our DFT code, with a search for lower electronic states (96 atoms): 26 s on 16 vCPUs (AMD EPYC).", "HSE06 single points in our DFT code, with a search for lower electronic states (96 atoms): 21 s on one H200."]}